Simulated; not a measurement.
{"formula": "CsCdInAs2", "space_group": "C2/m", "property": "effective masses", "method": {"name": "r²SCAN+rVV10 without spin–orbit coupling or phonons, as the bare bands' conductivity masses, averaged over each edge's carriers at 300 K", "program": "The DFT code and BoltzTraP2 26.3.1", "known_error": "In our tests against HSE06 with spin–orbit coupling, r²SCAN's mean masses were 8% off for the electrons of 12 semiconductors and 13% off for the holes of nine, which were mostly too light."}, "notes": ["A carrier's mass is the harmonic mean over directions.", "The distance to the next band is the least at one k-point, among the states within 0.1 eV of the edge.", "Spin–orbit coupling on its heavy atoms can change the masses markedly.", "Coordinates of k are in the reciprocal axes of the conventional cell."], "caution": "The crystal's structure or ground state is in some doubt; see the notes after the results.", "values": {"electron_mass_mₑ": 0.16, "electron_masses_by_direction_mₑ": {"along b": 0.11, "at 2° from the normal to the bc plane": 0.17, "at 2° from c": 0.27}, "electron_density_of_states_mass_mₑ": 0.16, "effective_density_of_conduction_states_at_300_K_per_cm3": 1.5e+18, "conduction_bottom_at": "Γ", "distance_to_the_next_conduction_band_eV": 0.84, "hole_mass_mₑ": 0.66, "hole_masses_by_direction_mₑ": {"along b": 0.24, "at 3° from a": 3.2, "at 3° from the normal to the ab plane": 8.1}, "hole_density_of_states_mass_mₑ": 1.6, "effective_density_of_valence_states_at_300_K_per_cm3": 5.3e+19, "valence_top_at": "zone-boundary point k = (0, 0, 0.5)", "distance_to_the_next_valence_band_eV": 0.05}, "structure": {"cell": {"a": 14.205, "b": 4.439, "c": 10.431, "beta": 98.78}, "sites": [["Cs", "4i", 0.1554, 0, 0.1635], ["Cd", "4i", 0.1782, 0, 0.5731], ["In", "4i", 0.4499, 0, 0.3167], ["As", "4i", 0.1196, 0, 0.8093], ["As", "4i", 0.3725, 0, 0.5625]], "relaxed_in": "r²SCAN+rVV10", "starting_structure": "a calculated one from the Alexandria database"}, "ground_state": {"method": "r²SCAN+rVV10", "program": "dft", "energy_above_hull_meV_per_atom": 30, "magnetic_order": "none"}, "notes_on_the_results": {"notes": ["The remaining notes are on the crystal's structure and ground state.", "At its size, the gap in r²SCAN+rVV10 is typically 20 to 40% too narrow, by our tests, and can be under half the real one."]}, "run_times": {"this_property": ["r²SCAN+rVV10 single point with band energies, 6 runs (10 atoms, 80 k-points): from 13 s (bands at 56 k-points) to 30 s (bands at 320 k-points) on 16 vCPUs (Intel Xeon), summing to 2.2 min.", "BoltzTraP2, band interpolation and Boltzmann transport (10 atoms, 4 bands, 728 irreducible k-points): 23 s on 4 vCPUs (Intel Xeon).", "Together these used 38 vCPU-minutes."]}}